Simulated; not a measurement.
{"material": "amorphous Si₅₃Mg₃₉B₈ oxynitride with 15% N", "nominal_atomic_percent": {"B": 3.25, "Mg": 15.85, "N": 8.9, "O": 50.45, "Si": 21.54}, "how_its_cells_were_made": "The learned potential PET-MAD-S 1.6 cooled 6 melts of about 100 atoms (starting temperature 3800 to 4400 K) at 100 to 120 K/ps, with its pressure corrected to DFT's, to 45% of their starting temperature, and then to 300 K in a few ps. VASP, in r²SCAN+rVV10 without spin, then relaxed each glass's atoms and volume at 0 K. Springs kept the hot anions from pairing. So fast a quench leaves more disorder than a real glass has, and the composition may really crystallise or unmix.", "caution": "Some of these results are doubtful; see the notes after them.", "cells": 6, "density": {"method": "The volume that VASP's r²SCAN+rVV10 gave after the learned potential's quench.", "known_error": "It was 4% from the measured density (root mean square) in 45 oxide glasses and dense films.", "g_per_cm3": 2.69}, "thermal_conductivity": {"method": "Calculated by the harmonic theory of Allen and Feldman, in r²SCAN+rVV10 without spin, by our plane-wave PAW DFT code. That relaxed each cell's atoms again at its volume, to 0.003 eV/Å, and found its force constants by perturbation theory, at 500 eV and Γ. They were interpolated to 4×4×4 wavevectors, with the long-ranged forces of the Born charges. A mode's diffusivity sums its couplings to the others by the heat flux, and we gave that sum's delta function a Gaussian's standard deviation of 1.5 meV, which is four spacings of the lower half of the modes. The modes have Bose–Einstein statistics, and the structure is frozen at every temperature. Anharmonicity, the long free paths of sound waves, any electrons' heat and a film's interfaces are left out.", "known_error": "It usually reads low, and it failed its check on films. For about 55 bulk oxide glasses at room temperature, it gave a median 0.8 of the measured value, and 0.65 to 1.1 for eight in ten. About a quarter of those were measured as diffusivities, which we multiplied by our own heat capacities. For 19 oxide and nitride films the median was 0.8 too, but that range was 0.5 to 1.6, and it predicted the changes between one laboratory's films no better than assuming none. In–Zn and In–Ga–Zn oxides read 0.45 to 0.75, and no oxide of Hf or Zr could be checked. Other temperatures are nearly unchecked, and the cold values can be much lower still, as Si₃N₄'s was at 100 K.", "numerical_tests": "In tests on three to fourteen oxide cells each, other k-points, a higher cutoff or HSE06 moved the value at 300 K by under 2%. Twice the atoms moved Al₂O₃'s by 2%, and SiO₂'s by −1 ± 8%. VASP's force constants, with our own sum, agreed within 3% in two cells.", "cautions": ["Some of these results are doubtful; see the notes after them."], "at_300_k_w_per_m_k": 1.04, "its_standard_error_over_the_cells": 0.02, "by_cell_at_300_k_w_per_m_k": {"1": 1.1, "2": 1.05, "3": 1.04, "4": 1.05, "5": 0.974, "6": 1.03}, "thermal_diffusivity_at_300_k_mm2_per_s": 0.486, "by_temperature_w_per_m_k": {"100 K": 0.483, "150 K": 0.702, "200 K": 0.855, "250 K": 0.962, "300 K": 1.04, "400 K": 1.14, "500 K": 1.2, "600 K": 1.24}, "notes_on_the_results": {"cautions": ["In cell 4, some interpolated modes away from Γ are imaginary, and are left out."]}}, "minimum_thermal_conductivity": {"method": "Cahill and Pohl's formula, for comparison, with the speeds of sound from Voigt's averages of VASP's r²SCAN+rVV10 elastic constants. For those a learned potential proposed how the ions follow a strain.", "known_error": "For about 75 oxides and nitrides, the value at 300 K was a median 1.0 times the measured one, and 0.7 to 1.6 for eight in ten. Such cells' Young's moduli average about a fifth under the measured ones, so the speeds are probably a tenth low.", "longitudinal_and_transverse_speeds_km_per_s": [6.8, 3.82], "at_300_k_w_per_m_k": 1.2, "at_high_temperature_w_per_m_k": 1.5}, "thermodynamics": {"method": "Our harmonic sums over the same r²SCAN+rVV10 modes of our DFT code, at constant volume.", "known_error": "They weren't checked against measurements. They leave out anharmonicity, expansion, the glass transition and the configurational entropy.", "heat_capacity_j_per_g_k": {"100 K": 0.266, "150 K": 0.437, "200 K": 0.581, "250 K": 0.698, "300 K": 0.793, "400 K": 0.933, "500 K": 1.02, "600 K": 1.09}, "vibrational_entropy_at_300_k_j_per_k_and_mole_of_atoms": 14.0, "zero_point_energy_mev_per_atom": 97.4}, "vibrations": {"method": "Our sums over the same harmonic r²SCAN+rVV10 modes and Allen–Feldman diffusivities of our DFT code, with the cells pooled. A participation ratio is 1 where all atoms share a mode's energy equally.", "known_error": "They weren't checked against measurements. In four cells of various glasses, VASP's wavenumbers agreed within about 5 cm⁻¹ (root mean square). So small a cell describes the lowest band poorly, and overstates a localised mode's participation ratio.", "columns": ["per cent of the modes", "their mean diffusivity in mm²/s", "per cent of the conductivity at 300 K", "their mean participation ratio at Γ", "per cent of the infrared intensity at Γ, by the Born charges of every cell"], "by_wavenumber_per_cm": {"0 to 100": [3.8, 1.045, 13.1, 0.41, 0.4], "100 to 200": [12.6, 0.687, 27.4, 0.46, 1.7], "200 to 300": [14.3, 0.545, 22.8, 0.43, 3.6], "300 to 400": [13.1, 0.47, 16.2, 0.45, 6.0], "400 to 500": [12.2, 0.376, 10.5, 0.45, 8.8], "500 to 600": [9.8, 0.277, 5.2, 0.37, 8.8], "600 to 700": [5.8, 0.172, 1.6, 0.27, 4.7], "700 to 800": [5.3, 0.129, 0.9, 0.21, 5.6], "800 to 900": [4.3, 0.11, 0.5, 0.15, 11.0], "900 to 1000": [7.1, 0.16, 0.8, 0.16, 19.9], "1000 to 1100": [6.5, 0.209, 0.8, 0.17, 15.0], "1100 to 1200": [2.8, 0.179, 0.2, 0.09, 5.7], "1200 to 1300": [1.0, 0.082, 0.0, 0.03, 3.4], "1300 to 1400": [0.6, 0.067, 0.0, 0.03, 2.7], "1400 to 1500": [0.4, 0.049, 0.0, 0.02, 1.7], "1500 to 1600": [0.1, 0.043, 0.0, 0.02, 0.4], "1800 to 1900": [0.1, 0.02, 0.0, 0.02, 0.3], "1900 to 2000": [0.1, 0.047, 0.0, 0.02, 0.4]}}, "dielectric_response": {"method": "Perturbation theory in r²SCAN+rVV10 by our DFT code, on a shifted 2×2×2 mesh, with the ions' part from the harmonic modes at Γ. One soft mode can dominate that part in a cell, so these are medians over every cell.", "known_error": "These weren't themselves checked against measurements. In 356 oxide cells both constants were a median 2% above those of a method in VASP, whose static constant erred by about 25% against measured oxides. That one was 1.6 to 1.8 times too high for five of nine films with much La or Zr, and only 0.4 to 0.6 of the four highest measured constants, those of Nb₂O₅, SrTa₂O₆, LaLuO₃ and a bismuth borate.", "electronic_dielectric_constant": 2.68, "static_dielectric_constant": 7.05, "mean_born_charges_e": {"B": 2.15, "Mg": 2.04, "N": -2.03, "O": -1.74, "Si": 3.08}}, "notes_on_the_results": {"caution": ["In these cells, as last relaxed in r²SCAN+rVV10 by our DFT code, boron has only two neighbours within 2 Å at 2 of 19 sites. The learned potential's fast quench often leaves such atoms, which a real glass needn't have. In r²SCAN+rVV10, cells with them typically have a harmonic mode at 1,800 to 2,100 cm⁻¹, which cells without them lack."]}, "run_times": ["r²SCAN+rVV10 relaxation, perturbation theory with a field and Allen–Feldman sums in our DFT code, 6 runs (96 to 101 atoms): 379 to 481 s each on 16 vCPUs (AMD EPYC, Intel Xeon)."]}